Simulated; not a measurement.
{"reaction": "[RuO₄]⁻ + H₂O + H⁺ + e⁻ ⇌ [RuO₃(OH)(H₂O)]⁻", "what": "Reduction of Ru(VII) with only water's ligands, at a net charge of −1, to Ru(VI), with a proton for each electron", "about": "An equilibrium in water at 25 °C and infinite dilution, of the sort that decides what wet etches, cleans and polishes dissolve and keep in solution. A complex here has one central atom, and is given in its lowest form found, with whatever number of bound waters that has. Ions and ligands are crossed to fill series, so many of these species would really precipitate, polymerise or react further, or form too slowly to be seen, and none of that is considered.", "series": ["Reduction of M(VII) with only water's ligands, at a net charge of −1, to M(VI), with a proton for each electron", "Reduction of Ru(VII) with only water's ligands, at a net charge of q, to Ru(VI), with a proton for each electron"], "method": {"solvent": "There are two models of the water, both inside a continuum. The fuller one gives each solute 12 explicit outer waters, beyond any that are bound to its centre. The other has no outer waters. The continuum has no hydrogen bonds, and hydrates small or highly charged ions too weakly, so without outer waters a reaction that neutralises charge is often too favourable by many powers of ten.", "structures": "The learned potential OrbMol-v2, with a cheap continuum and corrections from DFT, searched the number of bound waters, the donors, the protons' places, the shape and the conformation. The lowest forms were then relaxed in B3LYP-D4 by PySCF, in C-PCM water with SMD's radii, with def2-SVP on H to F, def2-TZVP on heavier atoms (less the main groups' f functions), and diffuse functions on N, chalcogens and halogens. They were ranked by their free energy in ωB97M-V, the main method, less 8 kJ/mol for each bound water, which is our estimate of its gain from outer waters. The lowest was given outer waters, as were any close second and any likely form with one or two more bound waters, which may last only among outer ones. The lowest of those was then taken, by that method and the potential's vibrations, or by DFT's own where those were in doubt. It's used in every method. The model with no outer waters uses the form from which that cluster was begun, which needn't be its own lowest. Except under its clusters, a species is described below as it is with no outer waters.", "outer_waters": "The learned potential searched about 250 arrangements of the outer waters on that form, and B3LYP-D4 relaxed the whole of the likeliest cluster in which the solute keeps its protons and ligands. Its vibrations are from one-sided differences of DFT's forces, less the potential's estimate of their anharmonic error. A solute X has the chemical potential of X(H₂O)₁₂, less that of (H₂O)₁₂ at a twelfth of the liquid's concentration. One minimum so stands for the liquid's many arrangements. Bound waters may come off as it relaxes, which leaves more than 12 outer ones, and those further ones are subtracted at water's own chemical potential. The solute's conformation isn't searched again among the waters, so it may keep an inner hydrogen bond that they would really open. A free ligand, or an ion with only water's ligands, usually has the mean of two or three independent searches. Any CCSD(T) value with outer waters is ωB97M-V's, plus what CCSD(T) changes in the reaction without them, in which each proton is for this counted as H₃O⁺ less H₂O. There is none if a species has another form among the waters.", "free_energies": "All methods share the terms for nuclear motion: a rigid rotor with B3LYP-D4's unscaled harmonic vibrations, from differences of its forces, with Grimme's free-rotor entropy for modes under about 100 cm⁻¹. Small imaginary wavenumbers, which waters' nearly free turns often give, count as real. The terms include the spin's multiplicity and the symmetry number, which for a complex and its clusters is that of its donors on the nearest ideal polyhedron, halved if it's chiral and its ligand isn't. A linear complex has the whole molecule's, if that is larger. Other forms, conformers and orbital degeneracy aren't counted. Solutes are at 1 mol/L, and water is the pure liquid.", "stand_ins": "So it searched again, with a closed-shell element standing in for the centre, for the forms and outer waters of [RuO₄]⁻, and for the forms and outer waters of [RuO₃(OH)(H₂O)]⁻. DFT relaxed both results with the real element, and the second was taken if it was clearly lower or a new form.", "energies": "Final energies are single points by PySCF, in the def2-TZVPD basis with density fitting, in SMD's continuum of water at 25 °C, with SMD18's radii for Br and I and at least 2 Å for each metal. Elements past Kr have def2's scalar-relativistic core potentials, and there is no other relativity, no spin–orbit coupling and no counterpoise correction. The second continuum is C-PCM, with 1.2 times the van der Waals radii (1.32 Å for H, and at least 2.4 Å for metals) and no surface tensions. The values in a vacuum are on the same structures. There most ions with two or more negative charges don't bind their last electrons, which only the basis holds in. Open shells are unrestricted. Several fillings of the centre's open shell were tried where its levels lie close.", "water": "With outer waters, a water molecule's chemical potential is the step from (H₂O)₁₂ to (H₂O)₁₃, by the means of about 16 searches of each. Without them, it's that of one molecule in the continuum, at 55.34 mol/L.", "electrons": "The electron is at the standard hydrogen electrode, with H₂ gas at 1 bar calculated in the same method.", "properties": "Charges, spins and Wiberg's bond orders are of ωB97M-V's orbitals in SMD, in intrinsic atomic orbitals that are built on the free atoms' Hartree–Fock orbitals. The frontier levels are that calculation's too, where the lowest empty one is often a diffuse state, and the dipole is about the centre of mass.", "tests": "Of 464 species that were searched again with twice the starts, 13 came out over 14 kJ/mol lower with outer waters, which is 2.5 powers of ten in a constant, and 13 as much higher. The largest fall was 25 kJ/mol. Of 925 searches of outer waters on ions that had several, 1 ended over 25 kJ/mol above their middle one, or the lower of two. Such a stray is left out, but wouldn't be noticed in a complex with a ligand, which nearly always has only one. In 189 reactions with no outer waters, ωB97M-V/def2-QZVPPD was 2.9 kJ/mol from the main method on average (4.2% of their free energies' mean size). In 189 reactions with no outer waters, ωB97M-V by Psi4 was 0.9 kJ/mol from the main method on average (1.3% of their free energies' mean size).", "runs": "The runs below include those on rival forms, whose warnings needn't apply to the forms that are used."}, "results": [{"model": "with 12 outer waters", "equation": "[RuO₄]⁻ + H₂O + H⁺ + e⁻ ⇌ [RuO₃(OH)(H₂O)]⁻", "known_error": "Against 76 potentials that were measured, or follow from measured constants, ωB97M-V's values with 12 outer waters were 0.20 V off on average (34% of their mean size), with a mean error of +0.12. The other methods' average misses were: PBE0-D3(BJ) 0.19, r²SCAN-D4 0.31, CCSD(T) 0.08 (on 12). Between like-charged cases that differ only in the ion or the ligand, the 104 changes were off by 35% of their measured mean size, and 96% of the 83 of 0.2 V or more had the right sign. Within one oxidation state, the 46 changes were off by 14% of their measured mean size, and 100% of the 35 of 0.2 V or more had the right sign. The check of ωB97M-V, whose marks were 0.3 V, 50% and 85%, was passed. For the 6 with this case's charges, the mean error was +0.17, with a standard deviation of 0.39. For the 47 with only water's ligands, the mean error was +0.14, with a standard deviation of 0.27. Too few have this ion to give an error for those.", "scatter": "Independent searches of one solute's outer waters scatter by about 6 kJ/mol, which here is a standard deviation of about 0.05 in the value.", "standard potential against the hydrogen electrode, in V": {"ωB97M-V": 1.65, "PBE0-D3(BJ)": 1.36, "r²SCAN-D4": 1.06}, "agreement": "The 3 methods agree in sign, and span 0.59, or 36% of ωB97M-V's value. They share the structures and the model of the water, whose errors aren't in that spread."}, {"model": "with no outer waters", "equation": "[RuO₄]⁻ + H₂O + H⁺ + e⁻ ⇌ [RuO₃(OH)(H₂O)]⁻", "known_error": "Against 76 potentials that were measured, or follow from measured constants, ωB97M-V's values with no outer waters were 0.47 V off on average (83% of their mean size), with a mean error of +0.43. The other methods' average misses were: PBE0-D3(BJ) 0.36, r²SCAN-D4 0.27, LC-ωPBE-D3(BJ) 0.44, CCSD(T) 0.29 (on 12). Between like-charged cases that differ only in the ion or the ligand, the 104 changes were off by 29% of their measured mean size, and 99% of the 83 of 0.2 V or more had the right sign. Within one oxidation state, the 46 changes were off by 18% of their measured mean size, and 100% of the 35 of 0.2 V or more had the right sign. The check of ωB97M-V, whose marks were 0.3 V, 50% and 85%, was missed. For the 6 with this case's charges, the mean error was +0.29, with a standard deviation of 0.45. For the 47 with only water's ligands, the mean error was +0.43, with a standard deviation of 0.37. Too few have this ion to give an error for those.", "standard potential against the hydrogen electrode, in V": {"ωB97M-V": 1.25, "PBE0-D3(BJ)": 0.99, "r²SCAN-D4": 0.63, "LC-ωPBE-D3(BJ)": 1.26}, "agreement": "The 4 methods agree in sign, and span 0.63, or 50% of ωB97M-V's value. They share the structures and the model of the water, whose errors aren't in that spread.", "in_another_continuum": {"ωB97M-V in C-PCM": 1.14}}], "change_per_unit_of_pH_V": -0.059, "free_energy's_parts_kJ_per_mol, with H₂ as the reductant": {"ωB97M-V energy in a vacuum": -118.2, "ωB97M-V SMD solvation": -58.1, "B3LYP-D4 nuclear motion, with spin and symmetry": 55.5, "total with no outer waters": -120.8, "ωB97M-V change to the model with outer waters": -38.6, "total with 12 outer waters": -159.4}, "species": [{"species": "[RuO₄]⁻", "spin": "doublet", "spins_tried": ["doublet"], "ωB97M-V_⟨S²⟩": 0.757, "coordination_number": 4, "shape": "tetrahedral", "bonds_to_the_centre": [{"donor": "O", "B3LYP-D4_lengths_Å": [1.723, 1.723, 1.724, 1.724], "ωB97M-V_bond_orders": [1.24, 1.24, 1.24, 1.24]}], "ωB97M-V_charges_e": {"Ru": 1.95, "O, on average": -0.74}, "ωB97M-V_spin_on_the_centre": 0.53, "ωB97M-V_levels_eV": {"highest filled": -8.654, "lowest empty": -1.601}, "ωB97M-V_dipole_D": 0.01, "ωB97M-V_SMD_solvation_energy_kJ_per_mol": -239.5, "B3LYP-D4_zero_point_energy_kJ_per_mol": 28.2, "B3LYP-D4_symmetric_stretch_of_the_bonds_to_the_centre_cm⁻¹": 905, "symmetry_number": 12, "searched": {"relaxations by the learned potential": 660, "constitutions ranked by DFT": 13, "forms that DFT began to relax": 14}, "B3LYP-D4_harmonic_wavenumbers_cm⁻¹": "193 212 258 307 309 810 862 863 906", "B3LYP-D4_atoms_Å": "Ru 0.000 0.000 0.000; O -1.722 0.058 -0.054; O 0.449 -1.283 1.060; O 0.706 1.450 0.608; O 0.566 -0.225 -1.612", "its_clusters_with_outer_waters": [{"hydrogen_bonds_given_to_the_outer_waters": 0, "hydrogen_bonds_taken_from_them": 5, "ωB97M-V_charge_on_them_e": -0.21, "B3LYP-D4_bonds_to_the_centre_Å": {"O": [1.716, 1.721, 1.725, 1.73]}, "ωB97M-V_chemical_potential_less_that_with_no_outer_waters_kJ_per_mol": 26.3}, {"hydrogen_bonds_given_to_the_outer_waters": 0, "hydrogen_bonds_taken_from_them": 6, "ωB97M-V_charge_on_them_e": -0.25, "B3LYP-D4_bonds_to_the_centre_Å": {"O": [1.718, 1.718, 1.726, 1.727]}, "ωB97M-V_chemical_potential_less_that_with_no_outer_waters_kJ_per_mol": 21.9}, {"hydrogen_bonds_given_to_the_outer_waters": 0, "hydrogen_bonds_taken_from_them": 5, "ωB97M-V_charge_on_them_e": -0.23, "B3LYP-D4_bonds_to_the_centre_Å": {"O": [1.718, 1.72, 1.722, 1.73]}, "ωB97M-V_chemical_potential_less_that_with_no_outer_waters_kJ_per_mol": 19.3}], "the_first_cluster's_B3LYP-D4_atoms_Å": "Ru 0.000 0.000 0.000; O -1.681 -0.409 0.033; O 0.680 -0.286 1.555; O 0.228 1.674 -0.347; O 0.721 -0.958 -1.227; O -0.258 1.426 6.096; H -0.471 0.928 5.277; H -0.739 2.273 5.972; O -1.136 0.293 3.659; H -0.463 0.096 2.976; H -1.527 1.164 3.393; O -1.791 3.733 5.496; H -1.284 4.547 5.356; H -2.045 3.430 4.590; O -5.482 -1.383 -2.302; H -5.926 -1.686 -3.108; H -5.581 -0.398 -2.306; O -2.423 2.646 3.063; H -2.144 3.016 2.195; H -3.301 2.225 2.889; O -3.675 1.576 -0.200; H -3.117 2.372 -0.046; H -3.026 0.842 -0.201; O -1.744 3.449 0.498; H -1.578 4.355 0.197; H -0.983 2.912 0.181; O -2.716 -1.419 -2.458; H -2.452 -0.966 -1.636; H -3.699 -1.478 -2.411; O -4.698 1.235 2.381; H -4.453 1.322 1.431; H -4.339 0.355 2.644; O -3.419 -1.139 3.105; H -2.563 -0.708 3.352; H -3.740 -1.551 3.921; O -0.752 -3.359 -2.069; H -0.099 -2.724 -1.725; H -1.532 -2.789 -2.258; O -5.547 1.358 -2.162; H -4.833 1.502 -1.491; H -5.204 1.746 -2.982"}, {"species": "[RuO₃(OH)(H₂O)]⁻", "spin": "triplet", "spins_tried": ["triplet", "singlet"], "ωB97M-V_⟨S²⟩": 2.013, "coordination_number": 5, "shape": "trigonal bipyramidal", "opposite_each_other": ["H₂O and OH"], "bonds_to_the_centre": [{"donor": "O", "B3LYP-D4_lengths_Å": [1.746, 1.746, 1.747], "ωB97M-V_bond_orders": [1.25, 1.25, 1.26]}, {"donor": "OH", "B3LYP-D4_lengths_Å": [1.966], "ωB97M-V_bond_orders": [0.56]}, {"donor": "H₂O", "B3LYP-D4_lengths_Å": [2.252], "ωB97M-V_bond_orders": [0.19]}], "ωB97M-V_charges_e": {"Ru": 1.79, "O, on average": -0.8, "H₂O": 0.13, "OH": -0.53}, "ωB97M-V_spin_on_the_centre": 1.06, "most_positive_proton": {"on": "O", "ωB97M-V_charge_e": 0.432, "B3LYP-D4_bond_length_Å": 0.973}, "ωB97M-V_levels_eV": {"highest filled": -9.018, "lowest empty": -0.591}, "ωB97M-V_dipole_D": 7.52, "ωB97M-V_SMD_solvation_energy_kJ_per_mol": -328.4, "B3LYP-D4_zero_point_energy_kJ_per_mol": 121.7, "symmetry_number": 3, "searched": {"relaxations by the learned potential": 1188, "constitutions ranked by DFT": 41, "forms that DFT began to relax": 31}, "other_forms": [{"form": "[RuO₂(OH)₃]⁻", "spin": "triplet", "shape": "trigonal bipyramidal", "donors": {"O": 2, "OH": 3}, "free_energy_above_it_with_no_outer_waters_kJ_per_mol": {"ωB97M-V": 5.6, "PBE0-D3(BJ)": 6.0, "r²SCAN-D4": 4.1, "LC-ωPBE-D3(BJ)": 1.9}}, {"form": "[RuO₂(OH)₃]⁻", "spin": "singlet", "shape": "trigonal bipyramidal", "donors": {"O": 2, "OH": 3}, "free_energy_above_it_with_no_outer_waters_kJ_per_mol": {"ωB97M-V": 10.5, "PBE0-D3(BJ)": 17.3, "r²SCAN-D4": 13.0, "LC-ωPBE-D3(BJ)": 17.9}}], "B3LYP-D4_harmonic_wavenumbers_cm⁻¹": "62i 139 181 182 267 273 274 281 300 303 546 555 647 828 831 860 953 1574 3718 3772 3794", "B3LYP-D4_atoms_Å": "Ru 0.000 0.000 0.000; O -1.041 0.895 1.080; O 1.580 -0.487 0.561; O 0.942 1.979 -0.517; O -0.409 -0.142 -1.692; O -0.847 -1.739 0.354; H -0.772 -1.928 1.302; H 1.873 1.988 -0.234; H 0.516 2.693 -0.010", "forms_compared_with_outer_waters": {"about": "Each is from its own search, and as DFT left it. Their free energies are by ωB97M-V and B3LYP-D4's vibrations, since the learned potential's were in doubt here.", "forms": [{"form": "[RuO₃(OH)(H₂O)]⁻", "spin": "triplet", "shape": "trigonal bipyramidal", "donors": {"O": 3, "H₂O": 1, "OH": 1}, "free_energy_kJ_per_mol": 0}, {"form": "[RuO₂(OH)₃]⁻", "spin": "triplet", "shape": "trigonal bipyramidal", "donors": {"O": 2, "OH": 3}, "free_energy_kJ_per_mol": 16}, {"form": "[RuO₂(OH)₃]⁻", "spin": "singlet", "shape": "trigonal bipyramidal", "donors": {"O": 2, "OH": 3}, "free_energy_kJ_per_mol": 20}]}, "its_clusters_with_outer_waters": [{"hydrogen_bonds_given_to_the_outer_waters": 3, "hydrogen_bonds_taken_from_them": 6, "ωB97M-V_charge_on_them_e": -0.21, "B3LYP-D4_bonds_to_the_centre_Å": {"O": [1.734, 1.742, 1.768], "OH": [1.988], "H₂O": [2.165]}, "ωB97M-V_chemical_potential_less_that_with_no_outer_waters_kJ_per_mol": -9.9}, {"hydrogen_bonds_given_to_the_outer_waters": 3, "hydrogen_bonds_taken_from_them": 7, "ωB97M-V_charge_on_them_e": -0.25, "B3LYP-D4_bonds_to_the_centre_Å": {"O": [1.739, 1.74, 1.764], "OH": [1.972], "H₂O": [2.187]}, "ωB97M-V_chemical_potential_less_that_with_no_outer_waters_kJ_per_mol": -4.2}], "the_first_cluster's_B3LYP-D4_atoms_Å": "Ru 0.000 0.000 0.000; O -0.369 1.075 1.354; O 1.608 -0.651 -0.165; O 0.680 1.727 -1.114; O -1.160 -0.275 -1.259; O -0.683 -1.604 0.956; H -0.220 -1.691 1.810; H 1.134 2.335 -0.477; H -0.115 2.249 -1.440; O 0.377 -1.713 3.808; H -0.370 -1.072 3.853; H -0.016 -2.616 3.845; O 3.281 -6.625 1.189; H 2.637 -5.893 1.351; H 3.120 -7.257 1.905; O 1.527 3.090 1.104; H 0.828 2.491 1.451; H 1.155 3.983 1.179; O 2.526 -2.056 2.094; H 2.277 -1.565 1.281; H 1.814 -1.825 2.735; O 1.497 -4.578 1.617; H 0.908 -4.418 0.839; H 1.941 -3.706 1.767; O -3.202 -1.320 1.766; H -3.613 -2.191 1.864; H -2.285 -1.485 1.402; O -2.588 2.649 0.619; H -3.293 1.964 0.517; H -1.816 2.145 0.955; O -1.504 3.050 -1.829; H -1.978 2.978 -0.956; H -1.363 3.998 -1.969; O -0.221 -3.863 -0.411; H -1.044 -4.375 -0.406; H -0.441 -3.014 0.063; O -1.657 0.188 3.616; H -2.353 -0.353 3.189; H -1.187 0.578 2.841; O -4.451 0.632 0.318; H -4.053 -0.110 0.839; H -5.291 0.827 0.759; O -0.385 -4.377 3.633; H -1.253 -4.500 3.218; H 0.268 -4.528 2.904"}], "run_times": ["a search by a learned potential (OrbMol-v2, with a cheap continuum), with single points by B3LYP-D4 in C-PCM water in PySCF, 4 runs (3 to 12 atoms): 18 to 145 s each on 8 vCPUs (AMD EPYC).", "relaxation of the likeliest forms by B3LYP-D4 in C-PCM water, in PySCF, 8 runs (8 to 12 atoms): 97 to 625 s each on 8 vCPUs (AMD EPYC, Intel Xeon).", "a search by a learned potential (OrbMol-v2, with a cheap continuum), with single points and forces by B3LYP-D4 in C-PCM water in PySCF, 5 runs (8 to 12 atoms): 59 to 150 s each on 8 vCPUs (AMD EPYC, Intel Xeon).", "a search by a learned potential (OrbMol-v2, with a cheap continuum and a closed-shell stand-in for the centre), with single points and forces by B3LYP-D4 in C-PCM water in PySCF, 6 runs (8 to 12 atoms): 58 to 107 s each on 8 vCPUs (AMD EPYC, Intel Xeon).", "relaxation of the likeliest forms by B3LYP-D4 in C-PCM water, in PySCF, 4 runs (3 to 9 atoms): 17 to 330 s each on 4 vCPUs (AMD EPYC, Intel Xeon).", "vibrations by B3LYP-D4 in C-PCM water, in PySCF, 6 runs (2 to 9 atoms): 5 to 223 s each on 4 vCPUs (AMD EPYC, Intel Xeon).", "def2-TZVPD single points in PySCF, in four functionals in SMD water, and in ωB97M-V also in C-PCM and a vacuum, 11 runs (2 to 12 atoms): 5 to 321 s each on 4 vCPUs (AMD EPYC, Intel Xeon).", "a search for forms with more bound waters by a learned potential (OrbMol-v2, with a cheap continuum), with single points by B3LYP-D4 in C-PCM water in PySCF, 2 runs (8 to 12 atoms): 34 to 37 s each on 8 vCPUs (AMD EPYC, Intel Xeon).", "a search of outer waters by a learned potential (OrbMol-v2, with a cheap continuum), 9 runs (41 to 45 atoms): 621 to 1,023 s each on 32 vCPUs (AMD EPYC).", "relaxation with outer waters by B3LYP-D4 in C-PCM water, in PySCF, 18 runs (41 to 45 atoms): 754 to 4,247 s each on 16 vCPUs (AMD EPYC, Intel Xeon).", "a search of outer waters by a learned potential (OrbMol-v2, with a cheap continuum), with a closed-shell stand-in for the centre, 9 runs (41 to 45 atoms): 388 to 1,159 s each on 32 vCPUs (AMD EPYC, Intel Xeon).", "def2-TZVPD single points in PySCF, in three functionals in SMD water, 9 runs (41 to 45 atoms): 953 to 1,410 s each on 16 vCPUs (AMD EPYC, Intel Xeon).", "vibrations with outer waters by B3LYP-D4 in C-PCM water, in PySCF, 16 runs (41 to 45 atoms): 1,006 to 3,605 s each on 32 vCPUs (AMD EPYC, Intel Xeon).", "relaxation by B3LYP-D4 in C-PCM water, in PySCF (2 atoms): 17 s on 4 vCPUs (AMD EPYC)."]}